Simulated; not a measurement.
{"title": "A matched pair for the selective deposition of HfO₂: Hf(OiPr)₄, with no inhibitor, on oxidised Cu and on SiO₂", "precursor": "Hf(OiPr)₄ [tetraisopropoxohafnium]", "series": ["Selective deposition: Hf(OiPr)₄ [tetraisopropoxohafnium], with no inhibitor, on two surfaces. The first is each member in turn, and the second is amorphous SiO₂ with 4.1 OH per nm²", "Selective deposition: each precursor, with no inhibitor, on two surfaces. The first is Cu₂O(100) with 5.6 bridging OH per nm² (a model of copper's native oxide), and the second is amorphous SiO₂ with 4.1 OH per nm²"], "method": "Plane-wave PAW DFT, on periodic slabs. Learned potentials quenched any glass and proposed the poses and paths, and r²SCAN+rVV10 refined the lowest, so it gives the structures, bond lengths and charges. The other functionals' energies are single points on those structures, with hybrids only where the slab has a gap. A lower pose or path may exist, and only a few sorts of first reaction were searched.", "known_errors": "Such calculations failed our test of whether they predict a measured selectivity. A kinetic rule, which we fixed beforehand, turned their energies into a call of growth on one surface, on the other, or with no selectivity. It was right for 22 of 50 published cases (44%), where always saying “no selectivity” is right for 25. Of the 25 selective cases it got 6 and had 3 backwards, and it called 9 of the other 25 selective. Where all the functionals agreed it was right for 19 of 38. On 24 further cases it got 11, as does that same guess. This tests the slabs, the energies and that rule together, and says nothing of any one energy's accuracy. The simpler comparisons of rates that are given here weren't tested themselves, and neither they nor the methods' agreement should be read as a forecast of whether or where a film grows. Each surface is one small, ideal patch, which is taken to stay as it is. A rate is that of the most reactive site that was found, however scarce, so a face with few such sites can seem as reactive as one with many. Steps, grain boundaries, dirt, later reactions, the precursor's decomposition in the gas and the growth of nuclei are left out, so a ratio of first steps' rates isn't a film's selectivity. This method's transition states missed our check against measurements: r²SCAN+rVV10 put 18 of 19, mostly of small molecules on silicon and metals, lower against the gas than experiments do, and was off by 0.38 eV on average (76% of their mean size, or 3.7 decades in a rate at 250 °C), and rev-vdW-DF2 by 0.30 eV (59%). A second check judged r²SCAN+rVV10's mean errors by pass marks that we fixed beforehand. Its measurements are mostly of small molecules, and its desorptions mostly of weakly bound ones, near 200 K. The 55 free-energy barriers to desorption from metals were 22% off, mostly too high, which passes, but is no better than guessing one value for all (rev-vdW-DF2 was 30% off, mostly too low, and misses). Without Au and Ag r²SCAN+rVV10's error is 32%, which would miss. The 31 on bare oxides and graphite were 18% off, which passes (rev-vdW-DF2 was 29% off, and misses). The 20 prefactors of desorption were 1.5 decades off, mostly too high, which only just passes, but is no better than guessing one value for all. The 16 free-energy barriers to a first reaction on metals were 26% off, mostly too low, which misses (rev-vdW-DF2 was 26% off, mostly too low, and misses). The 14 free-energy barriers to a layer's decomposition on metals were 51% off, mostly too high, which misses, and is no better than guessing one value for all (rev-vdW-DF2 was 50% off, and misses). The worst was four times too high, in a perfect layer that left its fragments no free site, and 3 more layers gave no value. The 10 chances that a precursor reacts at a collision were 4.2 decades off, too high in 8, which misses, and is no better than guessing one value for all (rev-vdW-DF2 was 4.0 decades off, too high in 8, and misses). About half of those references are our estimates from the dose that saturates a face, whereas the calculation is for its best site. The 12 chances that H₂ or CH₄ reacts at a collision with a metal were 1.6 decades off, too high in 12, which passes (rev-vdW-DF2 was 1.0 decades off, too high in 10, and passes). The 43 full layers' densities were 27% off, which misses. On metals the outcome was right for 42 of 43 molecules that react on heating, and 18 of 27 that leave whole, which misses. Another 5 of its slowest cases hadn't ended. No rate was checked for a precursor of Mo, Ru or Hf, on a native oxide, or for any precursor on a layer. The SiO₂ slab isn't in its lowest form. The values here count from the slab as it was prepared, unless they say otherwise.", "definitions": "Energies are electronic ones, in eV, with no zero-point term. A binding energy, a top and a reaction energy count from the surface and the molecule apart, and are negative where they lie lower. A reaction's top is its highest saddle, or what stands in for one, and its products may lie higher still. Its barrier is that top above the whole molecule's bound state, as it's given. No barrier was searched between that state and the gas or a path's start, so the desorption barrier is taken as the binding's size. A reaction's values are those of the site where its path was followed, and its product may lie lower at another. A table of the fastest reaction's rates takes each method's own fastest at each temperature. A star marks what is bound to the surface, and ·H a molecule or ligand that has taken up a hydrogen.", "rates": {"about": "Rates are by transition-state theory, from each named method's energies on r²SCAN+rVV10's structures, with a value for each temperature. The spread is the range of the methods' logarithms. rev-vdW-DF2 and optB88-vdW are close kin, so their agreement shows little. Gases are ideal, with their translation, rigid rotation, symmetry number and spin. Calculated vibrations are r²SCAN+rVV10's harmonic ones, of the whole molecule and of the surface's light atoms that it engages. A small imaginary one counts as real, and any under 50 cm⁻¹ is raised to that. Estimated vibrations come from a rule of ours, which turns a gas's rigid motions into soft vibrations and is fitted to calculated ones, so their prefactors are only typical ones. On 919 calculated states, most of them outside that fit, it misses the free energy's thermal part by 12% on average (about 13-fold in a rate at 280 °C), and by far more with bulky ligands, so it's shifted to match a like calculated state where there is one. Every site is taken to cover 0.2 nm², to match the calculated one, to ignore its neighbours and to trap each molecule that strikes it while it's empty. Desorption follows from that by detailed balance. “At once” marks a constant over kT/h, about 10¹³ s⁻¹, where this theory fails and no spread is given. A reaction's rate is how fast an unreacted site is converted for good, if that were its only reaction. A product can fall back until its by-product leaves, or until a further step uses it up, which is assumed to take a second. Only the time that a site spends unreacted is counted, so a rate can exceed that step's. The rate includes the wait for a molecule, so it can't exceed the collisions, and methods that all reach that limit may still differ on the barrier. Tunnelling, other conformers and a weakly bound molecule's free gliding are left out, so the spread isn't the whole error. These are single steps on an ideal face, and not rates of growth.", "celsius": [150, 250, 350], "pressures_Pa": {"precursor": 10}}, "surfaces": {"oxidised Cu": {"is": "Cu₂O(100) with 5.6 bridging OH per nm² (a model of copper's native oxide)", "note": "A real native oxide is disordered, can have Cu(II) at its top, and has the metal beneath it. This slab has none of those, and no Cu that lacks a bond.", "slab's_band_edges_from_the_vacuum_eV": {"r²SCAN+rVV10": {"highest_filled": -4.16, "lowest_empty": -3.0}, "HSE06-D3(BJ)": {"highest_filled": -4.9, "lowest_empty": -2.51}}}, "SiO₂": {"is": "amorphous SiO₂ with 4.1 OH per nm²", "note": "This is one patch of 1.5 nm² of one glass, whose sites differ from each other and from other patches'. It has strained small rings, and hollows about 5 Å deep.", "slab's_band_edges_from_the_vacuum_eV": {"r²SCAN+rVV10": {"highest_filled": -8.15, "lowest_empty": -1.93}, "HSE06-D3(BJ)": {"highest_filled": -9.09, "lowest_empty": -1.75}}}}, "precursor_on_the_clean_surfaces": {"oxidised Cu": {"cell": "1.43 nm², 120 atoms before the gas, 1×1 k-points and 540 eV", "doubts": ["Some of these results are doubtful; see the notes after them."], "whole_molecule": {"held_by": "1 bond between its Hf and the face's O, 1 bond between its O and the face's Cu and 3 hydrogen bonds between its O and the face's H", "shortest_distances_Å": {"its Hf to the face's O": 2.13, "its O to the face's Cu": 1.88, "its O to the face's H": 1.84}, "its_most_stretched_bond": "Hf–O, by 13%", "bader_charge_of_the_bound_molecule_e": 0.03, "binding_energy_eV": {"r²SCAN+rVV10": -1.95, "rev-vdW-DF2": -1.35, "optB88-vdW": -1.81, "HSE06-D3(BJ)": -1.74, "spread": "0.60 eV (31%)"}, "vibrations": "calculated", "desorption": {"log10_prefactor_per_second_at_250_C": 22.6, "log10_rate_constant_per_second": {"r²SCAN+rVV10": [0.3, 4.6, 7.4], "rev-vdW-DF2": [7.5, 10.4, 12.3], "optB88-vdW": [2.0, 6.0, 8.6], "HSE06-D3(BJ)": [2.8, 6.6, 9.2], "spread": [7.2, 5.8, 4.9]}}}, "fastest_reaction_by_r²SCAN+rVV10_at_250_C": {"equation": "O–H* + Hf(OiPr)₄ → O–Hf(OiPr)₃* + iPrOH", "doubts": ["Some of these results are doubtful; see the notes after them."], "sort": "exchange of its OiPr with the face's O–H", "lengths_at_its_top_Å": {"O–H, parting": 1.21, "H–O, forming": 1.21, "Hf–O, forming": 2.2}, "reaction_energy_with_the_by_product_in_the_gas_eV": {"r²SCAN+rVV10": -1.16, "rev-vdW-DF2": -0.89, "optB88-vdW": -1.18, "HSE06-D3(BJ)": -1.34, "spread": "0.45 eV (39%)"}, "desorption_barrier_of_the_by_product_eV": {"r²SCAN+rVV10": 0.8, "rev-vdW-DF2": 0.63, "optB88-vdW": 0.79, "HSE06-D3(BJ)": 0.67, "spread": "0.17 eV (21%)"}, "vibrations": "calculated", "log10_prefactor_per_second_at_250_C": 14.2, "notes_on_the_results": {"doubts": ["On its path the molecule comes near its periodic image, so the values include that contact."]}}, "other_reactions": [{"equation": "Hf(OiPr)₄ → Hf(OiPr)₃* + OiPr*, with further changes of bonds", "doubts": ["Some of these results are doubtful; see the notes after them."], "r²SCAN+rVV10": {"reaction_energy_eV": -1.67}, "notes_on_the_results": {"doubts": ["At 250 °C its product mostly falls back.", "Bonds other than its own changed too, and the energies include that.", "On its path the molecule comes near its periodic image, so the values include that contact.", "A path with a saddle 0.33 eV lower was passed over, for its poorer product or its other stages.", "Its reaction energy is that of a lower form of the product, to which no way was calculated."]}}], "notes_on_the_results": {"doubts": ["The bound molecule comes within 2.5 Å of its periodic image, so its energy includes that contact.", "The face has rearranged under the bound molecule, in that 1 of its Cu–O bonds parted. The binding includes that, and no barrier to it was searched for."]}}, "SiO₂": {"cell": "1.45 nm², 101 atoms before the gas, 1×1 k-points and 540 eV", "whole_molecule": {"held_by": "1 bond between its Hf and the face's O and 2 hydrogen bonds between its O and the face's H", "shortest_distances_Å": {"its Hf to the face's O": 2.4, "its O to the face's H": 1.46}, "its_most_stretched_bond": "Hf–O, by 5%", "bader_charge_of_the_bound_molecule_e": 0.12, "binding_energy_eV": {"r²SCAN+rVV10": -1.68, "rev-vdW-DF2": -1.48, "optB88-vdW": -1.9, "HSE06-D3(BJ)": -1.7, "ωB97M-V": -1.64, "spread": "0.42 eV (25%)"}, "vibrations": "calculated", "desorption": {"log10_prefactor_per_second_at_250_C": 21.3, "log10_rate_constant_per_second": {"r²SCAN+rVV10": [1.7, 5.5, 8.0], "rev-vdW-DF2": [4.1, 7.4, 9.6], "optB88-vdW": [-0.9, 3.3, 6.2], "HSE06-D3(BJ)": [1.5, 5.3, 7.8], "ωB97M-V": [2.2, 5.8, 8.3], "spread": [5.0, 4.1, 3.4]}}}, "fastest_reaction_by_r²SCAN+rVV10_at_250_C": {"equation": "O–H* + Hf(OiPr)₄ → O–Hf(OiPr)₃* + iPrOH", "doubts": ["Some of these results are doubtful; see the notes after them."], "sort": "exchange of its OiPr with the face's O–H", "lengths_at_its_top_Å": {"O–H, parting": 1.12, "H–O, forming": 1.31, "Hf–O, forming": 2.34}, "reaction_energy_with_the_by_product_in_the_gas_eV": {"r²SCAN+rVV10": -1.2, "rev-vdW-DF2": -1.12, "optB88-vdW": -1.41, "HSE06-D3(BJ)": -1.34, "ωB97M-V": -1.22, "spread": "0.29 eV (24%)"}, "desorption_barrier_of_the_by_product_eV": {"r²SCAN+rVV10": 0.94, "rev-vdW-DF2": 0.81, "optB88-vdW": 1.0, "HSE06-D3(BJ)": 0.83, "ωB97M-V": 0.94, "spread": "0.19 eV (20%)"}, "vibrations": "calculated", "log10_prefactor_per_second_at_250_C": 12.2, "notes_on_the_results": {"doubts": ["Another proposed path, which might be lower, came to nothing in DFT."]}}}}, "comparison": {"about": "These are calculated steps on ideal slabs, and no forecast of whether or where a film grows, even where the methods agree. A rule that we built on such steps called 22 of 50 published cases of selective deposition rightly (44%), where always saying “no selectivity” gets 25. What follows comes from the same states as the rates above. The precursor's uptake is how often an empty site gains it for at least a second. Where the bound molecule stays that long, every collision is assumed to count, less any that a calculated saddle before that state turns back. Otherwise it's the collisions times the chance of its likeliest reaction that leaves its central atom there. It has a range where a product can fall back or carry that atom off, or where the whole molecule, if it ignored its neighbours, would fill most sites but leaves within a second, as the further step that uses that state up takes a second or no time. Where r²SCAN+rVV10 has a by-product leave within that second, its calculated exit is the further step, and gives no range.", "log10_of_the_precursor's_uptake_on_oxidised Cu_over_that_on_SiO₂": {"r²SCAN+rVV10": [0.0, 0.0, 0.0], "rev-vdW-DF2": [0.0, 0.0, 0.2], "optB88-vdW": [0.0, 0.0, 0.0], "HSE06-D3(BJ)": [0.0, 0.0, 0.0], "spread": [0.0, 0.0, 0.2]}, "at_250_C": "By r²SCAN+rVV10, on oxidised Cu the precursor is taken up by reacting (O–H* + Hf(OiPr)₄ → O–Hf(OiPr)₃* + iPrOH), at about 10^4 s⁻¹. On SiO₂ the precursor is taken up by reacting (O–H* + Hf(OiPr)₄ → O–Hf(OiPr)₃* + iPrOH), at about 10^4 s⁻¹. Its calculated uptake is within tenfold on the two by all 4 methods. It's over 1 s⁻¹ on both by all 4 methods."}, "run_times": {"about": "Measured hours of all the calculations that this pair draws on, most of which other records share. A card is a GPU.", "programs": ["dft", "dft", "PET-MAD-S 1.6.0", "simple-dftd3 1.7"], "r²SCAN+rVV10": {"core_hours": 531.28}, "rev-vdW-DF2": {"core_hours": 8.45}, "optB88-vdW": {"core_hours": 10.01}, "HSE06-D3(BJ)": {"core_hours": 79.15, "card_hours": 0.04}, "ωB97M-V": {"core_hours": 0.24, "card_hours": 0.08}, "searches, and other runs": {"core_hours": 164.47, "card_hours": 0.11}}}